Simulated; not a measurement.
{"formula": "PbAl(OH)2F3", "space_group": "P-1", "property": "phonon spectrum", "method": {"name": "harmonic phonons by finite displacements in r²SCAN+rVV10", "program": "The DFT code for the forces and phonopy 4.13 for the interpolation, with our own scripts for the force constants and sums", "known_error": "In our tests of r²SCAN on insulators without moments, the highest optical frequency at Γ, without any longitudinal shift, was typically 1.3% from the measured one (91 crystals) and the entropy at 298 K 1.2% (62), with nine in ten within about 6 and 4%, but one soft polar mode was 30% too low."}, "notes": ["The force constants are from frozen waves at 8 distinct wavevectors, on a superlattice that is at least 10 Å across.", "The LO–TO splitting is from Born charges and ε∞ found by perturbation theory with r²SCAN.", "The optical frequencies at Γ are without the shift of the longitudinal modes.", "The sums over the modes are given whether or not the crystal survives to each temperature, and leave out anharmonicity and thermal expansion.", "An instability between the calculated wavevectors could be missed, as could a weak one to a uniform strain.", "The Debye temperature is that of a Debye spectrum with the same mean frequency, and can lie far from the usual one, which rests on the sound waves.", "The dispersion's lines are in the reciprocal axes of the conventional cell, and run from Γ up to the wave that doubles the primitive cell. A point with * is interpolated, which is least sure for the lowest branches, and can make a real mode imaginary. At ζ = 0 the longitudinal modes have their shift for that direction.", "Wavevectors q are in the reciprocal axes of the conventional cell.", "The vibrations are calculated without spin–orbit coupling, which can shift them with such heavy atoms.", "The remaining notes are on the crystal's structure and ground state.", "The gap in r²SCAN+rVV10 is typically 20 to 30% too narrow, by our tests.", "With spin–orbit coupling a gap in r²SCAN+rVV10 is usually too narrow, so it needn't be nearer the real one than the gap without."], "caution": "Some of these results are doubtful; see the notes after them.", "values": {"has_imaginary_modes": false, "highest_frequency_cm-1": 3562, "optical_frequencies_at_gamma_cm-1": [56, 74, 87, 93, 102, 109, 120, 145, 167, 174, 187, 194, 209, 221, 240, 242, 276, 288, 318, 336, 358, 360, 365, 374, 376, 404, 418, 438, 438, 471, 485, 533, 535, 557, 561, 586, 587, 602, 622, 805, 825, 864, 897, 969, 996, 1055, 1062, 3458, 3458, 3496, 3497], "highest_longitudinal_frequency_at_gamma_cm-1": 3562, "frequencies_at_zone_boundary_cm-1": {"q = (1/2, 1/2, 0)": [36, 38, 63, 68, 74, 91, 97, 103, 118, 151, 156, 174, 197, 208, 216, 218, 239, 252, 267, 295, 303, 310, 330, 340, 355, 368, 395, 404, 417, 425, 426, 444, 446, 457, 537, 540, 552, 552, 572, 572, 633, 640, 815, 818, 876, 892, 969, 995, 1058, 1061, 3462, 3479, 3506, 3556], "q = (0, 0, 1/2)": [38, 40, 55, 59, 88, 89, 96, 106, 118, 128, 132, 164, 183, 185, 203, 210, 221, 234, 243, 292, 298, 319, 344, 351, 361, 374, 378, 380, 391, 411, 437, 451, 486, 486, 537, 540, 564, 567, 590, 592, 626, 632, 831, 841, 857, 894, 979, 1001, 1058, 1066, 3458, 3459, 3497, 3498], "q = (0, 1/2, 0)": [47, 47, 53, 65, 67, 88, 98, 114, 115, 125, 139, 159, 165, 181, 192, 208, 214, 229, 252, 287, 296, 321, 346, 358, 363, 363, 371, 379, 408, 427, 438, 446, 467, 480, 540, 540, 571, 574, 591, 591, 627, 633, 809, 821, 885, 897, 971, 997, 1058, 1067, 3456, 3461, 3498, 3501], "q = (1/2, 0, 0)": [47, 50, 66, 71, 74, 91, 109, 116, 133, 150, 166, 189, 198, 212, 213, 218, 233, 249, 272, 294, 302, 310, 329, 339, 352, 373, 381, 412, 414, 418, 442, 446, 450, 458, 540, 547, 554, 555, 578, 578, 613, 629, 814, 819, 883, 889, 971, 995, 1057, 1066, 3468, 3476, 3509, 3536], "q = (0, 1/2, 1/2)": [47, 52, 54, 65, 87, 88, 91, 97, 118, 128, 143, 149, 156, 186, 200, 203, 214, 233, 251, 287, 301, 329, 341, 343, 356, 362, 378, 380, 391, 428, 440, 454, 480, 489, 537, 539, 556, 559, 586, 587, 641, 652, 815, 841, 873, 893, 977, 1009, 1054, 1058, 3456, 3461, 3500, 3500], "q = (1/2, 0, 1/2)": [54, 62, 64, 66, 85, 91, 95, 107, 131, 146, 178, 187, 201, 214, 216, 221, 235, 245, 258, 301, 307, 313, 324, 340, 355, 356, 386, 395, 414, 427, 434, 447, 462, 464, 538, 543, 551, 554, 569, 596, 614, 639, 820, 828, 877, 885, 984, 994, 1053, 1062, 3469, 3478, 3513, 3516], "q = (1/2, 1/2, 1/2)": [56, 60, 65, 68, 88, 90, 102, 117, 122, 154, 160, 190, 199, 200, 209, 220, 229, 249, 261, 294, 310, 311, 329, 348, 365, 380, 389, 401, 408, 408, 425, 449, 454, 455, 539, 548, 551, 555, 575, 587, 622, 632, 823, 827, 871, 886, 982, 994, 1055, 1057, 3462, 3483, 3514, 3522]}, "dispersion_cm-1": {"(ζ, 0, 0)": {"ζ = 0": [0, 0, 0, 56, 74, 87, 102, 109, 115, 130, 145, 167, 174, 189, 209, 211, 221, 242, 243, 276, 288, 318, 357, 360, 363, 365, 374, 383, 405, 418, 438, 447, 471, 487, 535, 556, 561, 561, 587, 596, 622, 623, 805, 825, 873, 897, 969, 996, 1061, 1062, 3458, 3468, 3496, 3542], "ζ = 1/4*": [31, 36, 61, 63, 73, 90, 106, 114, 121, 146, 162, 167, 187, 199, 205, 222, 231, 242, 258, 274, 294, 314, 341, 350, 358, 370, 387, 397, 410, 418, 432, 448, 461, 474, 540, 546, 556, 563, 584, 589, 617, 626, 809, 823, 877, 894, 970, 996, 1058, 1065, 3463, 3472, 3502, 3539], "ζ = 1/2": [47, 50, 66, 71, 74, 91, 109, 116, 133, 150, 166, 189, 198, 212, 213, 218, 233, 249, 272, 294, 302, 310, 329, 339, 352, 373, 381, 412, 414, 418, 442, 446, 450, 458, 540, 547, 554, 555, 578, 578, 613, 629, 814, 819, 883, 889, 971, 995, 1057, 1066, 3468, 3476, 3509, 3536]}, "(0, ζ, 0)": {"ζ = 0": [0, 0, 0, 56, 74, 87, 94, 102, 111, 145, 156, 169, 174, 193, 196, 209, 221, 242, 244, 276, 288, 319, 343, 357, 360, 369, 374, 379, 412, 418, 438, 446, 471, 487, 535, 537, 561, 578, 587, 591, 622, 647, 805, 825, 885, 897, 972, 996, 1062, 1068, 3458, 3460, 3496, 3501], "ζ = 1/4*": [26, 32, 48, 57, 73, 88, 94, 106, 114, 131, 151, 166, 172, 179, 194, 214, 217, 232, 251, 284, 289, 321, 344, 357, 359, 368, 372, 380, 408, 425, 438, 446, 469, 483, 538, 539, 566, 576, 589, 592, 622, 642, 807, 823, 885, 897, 971, 997, 1060, 1067, 3457, 3461, 3497, 3501], "ζ = 1/2": [47, 47, 53, 65, 67, 88, 98, 114, 115, 125, 139, 159, 165, 181, 192, 208, 214, 229, 252, 287, 296, 321, 346, 358, 363, 363, 371, 379, 408, 427, 438, 446, 467, 480, 540, 540, 571, 574, 591, 591, 627, 633, 809, 821, 885, 897, 971, 997, 1058, 1067, 3456, 3461, 3498, 3501]}, "(0, 0, ζ)": {"ζ = 0": [0, 0, 0, 56, 74, 87, 94, 102, 118, 145, 146, 174, 186, 191, 207, 209, 221, 242, 243, 276, 288, 318, 346, 357, 360, 365, 374, 383, 417, 418, 438, 448, 471, 489, 534, 535, 561, 571, 587, 595, 622, 636, 825, 836, 864, 897, 979, 996, 1062, 1067, 3458, 3459, 3496, 3497], "ζ = 1/4*": [20, 28, 50, 61, 76, 87, 93, 103, 115, 136, 147, 167, 184, 188, 205, 210, 221, 235, 246, 285, 291, 319, 347, 352, 360, 372, 377, 381, 397, 420, 438, 450, 478, 488, 536, 538, 563, 569, 589, 593, 624, 635, 828, 838, 861, 895, 979, 999, 1060, 1067, 3457, 3459, 3497, 3497], "ζ = 1/2": [38, 40, 55, 59, 88, 89, 96, 106, 118, 128, 132, 164, 183, 185, 203, 210, 221, 234, 243, 292, 298, 319, 344, 351, 361, 374, 378, 380, 391, 411, 437, 451, 486, 486, 537, 540, 564, 567, 590, 592, 626, 632, 831, 841, 857, 894, 979, 1001, 1058, 1066, 3458, 3459, 3497, 3498]}}, "density_of_states": {"bin_width_cm-1": 200, "percent_of_modes": [26, 26, 22, 4, 11, 4, 0, 0, 0, 0, 0, 0, 0, 0, 0, 0, 0, 7]}, "mean_frequency_cm-1": 639, "mean_frequency_by_element_cm-1": {"Pb": 79, "Al": 443, "O": 478, "H": 1702, "F": 291}, "debye_temperature_of_the_mean_frequency_K": 1227, "widest_gap_cm-1": 2380, "branch_groups": [{"branches": 34, "range_cm-1": [0, 497], "kinetic_energy_percent": {"F": 47, "O": 26, "Pb": 18}}, {"branches": 8, "range_cm-1": [533, 661], "kinetic_energy_percent": {"Al": 38, "O": 32, "F": 26}}, {"branches": 2, "range_cm-1": [805, 841], "kinetic_energy_percent": {"H": 94}}, {"branches": 2, "range_cm-1": [857, 897], "kinetic_energy_percent": {"H": 93}}, {"branches": 2, "range_cm-1": [969, 1009], "kinetic_energy_percent": {"H": 93}}, {"branches": 2, "range_cm-1": [1053, 1075], "kinetic_energy_percent": {"H": 93}}, {"branches": 2, "range_cm-1": [3455, 3483], "kinetic_energy_percent": {"H": 94}}, {"branches": 2, "range_cm-1": [3496, 3562], "kinetic_energy_percent": {"H": 94}}], "zero_point_energy_meV_per_atom": 118.9, "vibrational_free_energy_meV_per_atom": {"50 K": 119, "100 K": 117, "200 K": 107, "298 K": 91, "600 K": 12, "1000 K": -144}, "vibrational_entropy_J_per_K_mol_atoms": {"50 K": 2.0, "100 K": 5.5, "200 K": 12.5, "298 K": 18.4, "600 K": 31.5, "1000 K": 42.6}, "isochoric_heat_capacity_J_per_K_mol_atoms": {"50 K": 3.4, "100 K": 7.2, "200 K": 13.0, "298 K": 16.5, "600 K": 20.8, "1000 K": 22.5}, "isochoric_specific_heat_at_298_K_J_per_g_K": 0.456, "mean_on_site_force_constant_N_per_m": {"Pb": 111, "Al": 369, "O": 416, "H": 260, "F": 120}, "rms_displacement_along_one_axis_at_298_K_Å": {"Pb": 0.106, "Al": 0.094, "O": 0.102, "H": 0.152, "F": 0.124}, "rms_displacement_along_one_axis_at_0_K_Å": {"Pb": 0.036, "Al": 0.046, "O": 0.057, "H": 0.127, "F": 0.065}, "rms_displacement_by_axis_at_298_K_Å": {"Pb": {"a": 0.108, "b": 0.113, "c": 0.097}, "Al": {"a": 0.083, "b": 0.106, "c": 0.086}, "O": {"a": 0.087, "b": 0.114, "c": 0.096}, "H": {"a": 0.114, "b": 0.162, "c": 0.163}, "F": {"a": 0.106, "b": 0.138, "c": 0.123}}}, "structure": {"cell": {"a": 5.047, "b": 6.154, "c": 6.784, "alpha": 104.53, "beta": 90.45, "gamma": 107.56}, "sites": [["Pb", "2i", 0.2034, 0.3164, 0.1913], ["Al", "2i", 0.1622, 0.1884, 0.6726], ["O", "2i", 0.0975, 0.8573, 0.5501], ["O", "2i", 0.0996, 0.8962, 0.1417], ["H", "2i", 0.2668, 0.8116, 0.5286], ["H", "2i", 0.2735, 0.8576, 0.1434], ["F", "2i", 0.2016, 0.4966, 0.773], ["F", "2i", 0.4233, 0.2002, 0.8625], ["F", "2i", 0.4388, 0.259, 0.5071]], "relaxed_in": "r²SCAN+rVV10", "starting_structure": "a measured one from the Crystallography Open Database"}, "ground_state": {"method": "r²SCAN+rVV10", "program": "dft", "energy_above_hull_meV_per_atom": 0, "magnetic_order": "none"}, "notes_on_the_results": {"notes": ["The zone's boundary is listed only where a wave doubles the cell. The softest mode there has 69% of its kinetic energy on Pb and 14% on F, and moves the atoms mostly along c.", "The displacements are rough, since they rest on long waves that slide layers, chains or molecules past one another."]}, "run_times": {"this_property": ["r²SCAN+rVV10 single point, 244 runs: from 5 s (18 atoms, 64 k-points) to 17 s (36 atoms, 32 k-points) on 16 vCPUs (AMD EPYC), summing to 45 min.", "r²SCAN DFPT permittivity and Born charges with their ground state (18 atoms, 60 k-points, further k-points of its own for the field's response): 13 s on 16 vCPUs (AMD EPYC).", "phonopy, phonon spectrum and thermal properties from given force constants (18 atoms): 10 s on 4 vCPUs (AMD EPYC).", "phonopy, phonon density of states from given force constants (18 atoms): 5 s on 4 vCPUs (AMD EPYC).", "phonopy, phonon dispersion from given force constants (18 atoms): 2 s on 4 vCPUs (AMD EPYC).", "Together these used 12 vCPU-hours."]}}